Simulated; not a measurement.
{"series": "A molecule breaks one of a surface atom's bonds (the proton's relay: a group of the surface; the surface: amorphous SiO₂ with 1.4 free OH per nm²; the site: 2; the bond: to *O (a back bond); the atom's end groups: (OH); the atom's bonds to the solid: 3)", "what_changes": "the etchant", "about": "These values are gathered from the members' own records, and the series may have further members that aren't given here. A pair of members is compared in the methods that have both. The methods disagree on it if two put it in opposite orders, each by more than any stated margin, and it's otherwise too close to tell if one is within that margin. Signs are counted likewise. A percentage is null where the mean size is within the margin. Agreement between methods doesn't show that they're right.", "quantities": [{"quantity": "the barrier from the lowest earlier minimum on the surface to the saddle, in eV", "methods_and_checks": ["Plane-wave PAW DFT on slabs in VASP 6.6.1, with no zero-point terms. A learned potential proposed the structures, r²SCAN+rVV10 converged them, and any other method is a single point on those. Where 17 saddles from the same search were set against experiments, mostly for small molecules on silicon and metals, r²SCAN+rVV10's energy from the gas was off by 0.38 eV on average (70% of their mean size), and too low in 16. Against seven measured activation energies of eliminations from silanes, halodisilanes and germanes in the gas, r²SCAN+rVV10 with zero-point terms was off by 0.18 eV on average (8%), and missed our mark on the changes between like reactions (0.28 eV off, or about 100% of their mean size). On those molecules ωB97M-V (7%) and CCSD(T) (5%) met our marks. The highest step of one atom's removal didn't predict the measured activation energies of eight whole etches of Si and SiO₂, and missed our mark. Three of those, all by halogens or their atoms, had a stage for which no path to a stable product was found, and the other five were off by 0.8 eV on average (about 80%). These checks, and any counts of repeated searches, are from calculations in our DFT code, another code. The quickest 26 of 28 steps that were searched afresh in both codes had the same sort of outcome, though in one a search found only a part of the path. Their r²SCAN+rVV10 barriers and other energies differed by a mean 0.018 eV (under 2%), and by at most 0.05 eV but for two reaction energies (0.13 and 0.28 eV), whose searches probably found different products. The other 2 weren't compared. RPBE has no dispersion term, so can put a state that dispersion binds, as it does a large adsorbed molecule, far too high. The methods' agreement is therefore also counted without it. A value “on a cluster” is a hybrid's on the slab, corrected to the named method on a cluster that is cut from it, and so isn't independent of that hybrid's."], "agreement": {"margin": 0.03, "all methods but RPBE and ωB97M-V on a cluster": {"on_each_pair's_order": {"agree": 1, "disagree": 0}}, "all methods": {"on_each_pair's_order": {"agree": 1, "disagree": 0}}, "HSE06-D3(BJ) against r²SCAN+rVV10": {"on_each_pair's_order": {"agree": 1, "disagree": 0}, "mean_difference": 0.075, "mean_absolute_difference_as_percent_of_the_mean_size": 4.1}, "rev-vdW-DF2 against r²SCAN+rVV10": {"on_each_pair's_order": {"agree": 1, "disagree": 0}, "mean_difference": 0.05, "mean_absolute_difference_as_percent_of_the_mean_size": 2.8}, "RPBE against r²SCAN+rVV10": {"on_each_pair's_order": {"agree": 1, "disagree": 0}, "mean_difference": 0.3, "mean_absolute_difference_as_percent_of_the_mean_size": 16.6}, "ωB97M-V on a cluster against r²SCAN+rVV10": {"on_each_pair's_order": {"agree": 1, "disagree": 0}, "mean_difference": 0.13, "mean_absolute_difference_as_percent_of_the_mean_size": 7.2}}}, {"quantity": "the largest rise on the whole way from the reactants to the products, any desorption included, in eV", "methods_and_checks": ["Plane-wave PAW DFT on slabs in VASP 6.6.1, with no zero-point terms. A learned potential proposed the structures, r²SCAN+rVV10 converged them, and any other method is a single point on those. Where 17 saddles from the same search were set against experiments, mostly for small molecules on silicon and metals, r²SCAN+rVV10's energy from the gas was off by 0.38 eV on average (70% of their mean size), and too low in 16. Against seven measured activation energies of eliminations from silanes, halodisilanes and germanes in the gas, r²SCAN+rVV10 with zero-point terms was off by 0.18 eV on average (8%), and missed our mark on the changes between like reactions (0.28 eV off, or about 100% of their mean size). On those molecules ωB97M-V (7%) and CCSD(T) (5%) met our marks. The highest step of one atom's removal didn't predict the measured activation energies of eight whole etches of Si and SiO₂, and missed our mark. Three of those, all by halogens or their atoms, had a stage for which no path to a stable product was found, and the other five were off by 0.8 eV on average (about 80%). These checks, and any counts of repeated searches, are from calculations in our DFT code, another code. The quickest 26 of 28 steps that were searched afresh in both codes had the same sort of outcome, though in one a search found only a part of the path. Their r²SCAN+rVV10 barriers and other energies differed by a mean 0.018 eV (under 2%), and by at most 0.05 eV but for two reaction energies (0.13 and 0.28 eV), whose searches probably found different products. The other 2 weren't compared. RPBE has no dispersion term, so can put a state that dispersion binds, as it does a large adsorbed molecule, far too high. The methods' agreement is therefore also counted without it. A value “on a cluster” is a hybrid's on the slab, corrected to the named method on a cluster that is cut from it, and so isn't independent of that hybrid's."], "agreement": {"margin": 0.03, "all methods but RPBE and ωB97M-V on a cluster": {"on_each_pair's_order": {"agree": 1, "disagree": 0}}, "all methods": {"on_each_pair's_order": {"agree": 1, "disagree": 0}}, "HSE06-D3(BJ) against r²SCAN+rVV10": {"on_each_pair's_order": {"agree": 1, "disagree": 0}, "mean_difference": 0.075, "mean_absolute_difference_as_percent_of_the_mean_size": 4.1}, "rev-vdW-DF2 against r²SCAN+rVV10": {"on_each_pair's_order": {"agree": 1, "disagree": 0}, "mean_difference": 0.05, "mean_absolute_difference_as_percent_of_the_mean_size": 2.8}, "RPBE against r²SCAN+rVV10": {"on_each_pair's_order": {"agree": 1, "disagree": 0}, "mean_difference": 0.3, "mean_absolute_difference_as_percent_of_the_mean_size": 16.6}, "ωB97M-V on a cluster against r²SCAN+rVV10": {"on_each_pair's_order": {"agree": 1, "disagree": 0}, "mean_difference": 0.13, "mean_absolute_difference_as_percent_of_the_mean_size": 7.2}}}, {"quantity": "the saddle's energy from the gas, in eV", "methods_and_checks": ["Plane-wave PAW DFT on slabs in VASP 6.6.1, with no zero-point terms. A learned potential proposed the structures, r²SCAN+rVV10 converged them, and any other method is a single point on those. Where 17 saddles from the same search were set against experiments, mostly for small molecules on silicon and metals, r²SCAN+rVV10's energy from the gas was off by 0.38 eV on average (70% of their mean size), and too low in 16. Against seven measured activation energies of eliminations from silanes, halodisilanes and germanes in the gas, r²SCAN+rVV10 with zero-point terms was off by 0.18 eV on average (8%), and missed our mark on the changes between like reactions (0.28 eV off, or about 100% of their mean size). On those molecules ωB97M-V (7%) and CCSD(T) (5%) met our marks. The highest step of one atom's removal didn't predict the measured activation energies of eight whole etches of Si and SiO₂, and missed our mark. Three of those, all by halogens or their atoms, had a stage for which no path to a stable product was found, and the other five were off by 0.8 eV on average (about 80%). These checks, and any counts of repeated searches, are from calculations in our DFT code, another code. The quickest 26 of 28 steps that were searched afresh in both codes had the same sort of outcome, though in one a search found only a part of the path. Their r²SCAN+rVV10 barriers and other energies differed by a mean 0.018 eV (under 2%), and by at most 0.05 eV but for two reaction energies (0.13 and 0.28 eV), whose searches probably found different products. The other 2 weren't compared. RPBE has no dispersion term, so can put a state that dispersion binds, as it does a large adsorbed molecule, far too high. The methods' agreement is therefore also counted without it. A value “on a cluster” is a hybrid's on the slab, corrected to the named method on a cluster that is cut from it, and so isn't independent of that hybrid's."], "agreement": {"margin": 0.03, "all methods but RPBE and ωB97M-V on a cluster": {"on_each_pair's_order": {"agree": 1, "disagree": 0}}, "all methods": {"on_each_pair's_order": {"agree": 1, "disagree": 0}}, "HSE06-D3(BJ) against r²SCAN+rVV10": {"on_each_pair's_order": {"agree": 1, "disagree": 0}, "mean_difference": 0.16, "mean_absolute_difference_as_percent_of_the_mean_size": 17.1}, "rev-vdW-DF2 against r²SCAN+rVV10": {"on_each_pair's_order": {"agree": 1, "disagree": 0}, "mean_difference": 0.145, "mean_absolute_difference_as_percent_of_the_mean_size": 15.5}, "RPBE against r²SCAN+rVV10": {"on_each_pair's_order": {"agree": 1, "disagree": 0}, "mean_difference": 0.805, "mean_absolute_difference_as_percent_of_the_mean_size": 86.1}, "ωB97M-V on a cluster against r²SCAN+rVV10": {"on_each_pair's_order": {"agree": 1, "disagree": 0}, "mean_difference": 0.2, "mean_absolute_difference_as_percent_of_the_mean_size": 21.4}}}, {"quantity": "the adsorption energy, in eV"}, {"quantity": "the reaction energy, in eV", "methods_and_checks": ["Plane-wave PAW DFT on slabs in VASP 6.6.1, with no zero-point terms. A learned potential proposed the structures, r²SCAN+rVV10 converged them, and any other method is a single point on those. Where 17 saddles from the same search were set against experiments, mostly for small molecules on silicon and metals, r²SCAN+rVV10's energy from the gas was off by 0.38 eV on average (70% of their mean size), and too low in 16. Against seven measured activation energies of eliminations from silanes, halodisilanes and germanes in the gas, r²SCAN+rVV10 with zero-point terms was off by 0.18 eV on average (8%), and missed our mark on the changes between like reactions (0.28 eV off, or about 100% of their mean size). On those molecules ωB97M-V (7%) and CCSD(T) (5%) met our marks. The highest step of one atom's removal didn't predict the measured activation energies of eight whole etches of Si and SiO₂, and missed our mark. Three of those, all by halogens or their atoms, had a stage for which no path to a stable product was found, and the other five were off by 0.8 eV on average (about 80%). These checks, and any counts of repeated searches, are from calculations in our DFT code, another code. The quickest 26 of 28 steps that were searched afresh in both codes had the same sort of outcome, though in one a search found only a part of the path. Their r²SCAN+rVV10 barriers and other energies differed by a mean 0.018 eV (under 2%), and by at most 0.05 eV but for two reaction energies (0.13 and 0.28 eV), whose searches probably found different products. The other 2 weren't compared. RPBE has no dispersion term, so can put a state that dispersion binds, as it does a large adsorbed molecule, far too high. The methods' agreement is therefore also counted without it. A value “on a cluster” is a hybrid's on the slab, corrected to the named method on a cluster that is cut from it, and so isn't independent of that hybrid's."], "agreement": {"margin": 0.03, "all methods but RPBE": {"on_each_pair's_order": {"agree": 1, "disagree": 0}}, "all methods": {"on_each_pair's_order": {"agree": 1, "disagree": 0}}, "HSE06-D3(BJ) against r²SCAN+rVV10": {"on_each_pair's_order": {"agree": 1, "disagree": 0}, "mean_difference": 0.095, "mean_absolute_difference_as_percent_of_the_mean_size": 4.4}, "rev-vdW-DF2 against r²SCAN+rVV10": {"on_each_pair's_order": {"agree": 1, "disagree": 0}, "mean_difference": 0.32, "mean_absolute_difference_as_percent_of_the_mean_size": 14.8}, "RPBE against r²SCAN+rVV10": {"on_each_pair's_order": {"agree": 1, "disagree": 0}, "mean_difference": 0.705, "mean_absolute_difference_as_percent_of_the_mean_size": 32.6}}}]}